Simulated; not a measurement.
{"formula": "CaNiCoO(PO4)2", "space_group": "Pm", "property": "electric field gradients and quadrupole couplings", "method": {"name": "r²SCAN+U (U = 2.4 eV on Ni and 2.3 eV on Co)", "program": "our DFT code", "known_error": "In our tests on 74 crystals, none a known magnet or with a U, 83 quadrupole couplings lay typically 10% from the measured ones, but small ones can be far off, and in four salts with nearly degenerate d orbitals Fe's Mössbauer splittings were mostly 1.6 to 3 times too large."}, "notes": ["The gradients are for atoms at rest. Vzz is the tensor's principal value of largest size. A coupling is the size of eQVzz/h, for the isotope's tabulated quadrupole moment Q (Stone, IAEA, INDC(NDS)-0833, 2021). A site's number counts its element's sites in the structure's order.", "The gradients are those of the magnetic state, whose order, uneven filling of the orbitals or slight distortion can give a site a gradient or an asymmetry that the structure's symmetry forbids. Where it makes a site's atoms differ, the largest is given. An NQR line leaves out the hyperfine field of that order, which would split it.", "The remaining notes are on the crystal's structure and ground state.", "In our tests on oxides, the gap in r²SCAN with a U missed measured ones by 0.5 eV on average, and was about as often too wide as too narrow.", "r²SCAN+U can choose the wrong magnetic order, or give one to a crystal that really has none."], "caution": "Some of these results are doubtful; see the notes after them.", "structure": {"cell": {"a": 7.298, "b": 6.409, "c": 14.032, "beta": 90.81}, "sites": [["Ca", "1a", 0, 0, 0], ["Ca", "1a", 0.2457, 0, 0.4935], ["Ca", "1b", 0.4911, 0.5, 0.0623], ["Ca", "1b", 0.7478, 0.5, 0.5547], ["Ni", "2c", 0.3701, 0.2504, 0.2776], ["Ni", "2c", 0.8666, 0.2502, 0.7752], ["Co", "1a", 0.5134, 0, 0.8988], ["Co", "1a", 0.7133, 0, 0.3947], ["Co", "1b", 0.0274, 0.5, 0.1577], ["Co", "1b", 0.2082, 0.5, 0.6599], ["P", "1a", 0.0151, 0, 0.215], ["P", "1a", 0.2263, 0, 0.7116], ["P", "1a", 0.4833, 0, 0.0857], ["P", "1a", 0.7584, 0, 0.5814], ["P", "1b", 0.2654, 0.5, 0.4702], ["P", "1b", 0.5085, 0.5, 0.8413], ["P", "1b", 0.7267, 0.5, 0.3381], ["P", "1b", 0.9777, 0.5, 0.9701], ["O", "1a", 0.0497, 0, 0.7713], ["O", "1a", 0.2009, 0, 0.2691], ["O", "1a", 0.3271, 0, 0.008], ["O", "1a", 0.3946, 0, 0.7761], ["O", "1a", 0.5104, 0, 0.3378], ["O", "1a", 0.5777, 0, 0.5232], ["O", "1a", 0.658, 0, 0.0229], ["O", "1a", 0.73, 0, 0.8208], ["O", "1a", 0.8617, 0, 0.2848], ["O", "1a", 0.9003, 0, 0.4981], ["O", "1b", -0.0073, 0.5, 0.7223], ["O", "1b", 0.0879, 0.5, 0.5318], ["O", "1b", 0.1601, 0.5, 0.0273], ["O", "1b", 0.2318, 0.5, 0.214], ["O", "1b", 0.3465, 0.5, 0.7731], ["O", "1b", 0.4189, 0.5, 0.5468], ["O", "1b", 0.5394, 0.5, 0.2853], ["O", "1b", 0.6876, 0.5, 0.7854], ["O", "1b", 0.8379, 0.5, 0.0543], ["O", "1b", 0.8768, 0.5, 0.266], ["O", "2c", 0.0095, 0.1871, 0.1453], ["O", "2c", 0.2262, 0.1881, 0.6435], ["O", "2c", 0.2675, 0.3034, 0.4085], ["O", "2c", 0.4759, 0.1968, 0.1464], ["O", "2c", 0.5048, 0.3106, 0.9098], ["O", "2c", 0.7349, 0.3128, 0.4073], ["O", "2c", 0.7776, 0.1969, 0.6415], ["O", "2c", 0.9568, 0.3022, 0.9104]], "relaxed_in": "r²SCAN+U (U = 2.4 eV on Ni and 2.3 eV on Co)", "starting_structure": "a calculated one from the Materials Project"}, "values": {"sites": {"Ca1": {"Vzz_1e21_V_per_m2": 1.62, "asymmetry": 0.62, "isotope": "43Ca", "quadrupole_coupling_size_MHz": 1.6, "highest_NQR_line_MHz": 0.329}, "Ca2": {"Vzz_1e21_V_per_m2": -2.53, "asymmetry": 0.96, "isotope": "43Ca", "quadrupole_coupling_size_MHz": 2.49, "highest_NQR_line_MHz": 0.482}, "Ca3": {"Vzz_1e21_V_per_m2": -2.67, "asymmetry": 0.75, "isotope": "43Ca", "quadrupole_coupling_size_MHz": 2.63, "highest_NQR_line_MHz": 0.531}, "Ca4": {"Vzz_1e21_V_per_m2": 1.75, "asymmetry": 0.71, "isotope": "43Ca", "quadrupole_coupling_size_MHz": 1.73, "highest_NQR_line_MHz": 0.35}, "Ni1": {"Vzz_1e21_V_per_m2": 6.04, "asymmetry": 0.28, "isotope": "61Ni", "quadrupole_coupling_size_MHz": 23.7, "highest_NQR_line_MHz": 12.0}, "Ni2": {"Vzz_1e21_V_per_m2": 2.55, "asymmetry": 0.6, "isotope": "61Ni", "quadrupole_coupling_size_MHz": 10.0, "highest_NQR_line_MHz": 5.29}, "Co1": {"Vzz_1e21_V_per_m2": 23.1, "asymmetry": 0.13, "Vzz_axis": "along b (towards a neighbouring O)", "isotope": "59Co", "quadrupole_coupling_size_MHz": 234, "highest_NQR_line_MHz": 50.1}, "Co2": {"Vzz_1e21_V_per_m2": 18.0, "asymmetry": 0.03, "Vzz_axis": "towards a neighbouring O", "isotope": "59Co", "quadrupole_coupling_size_MHz": 183, "highest_NQR_line_MHz": 39.1}, "Co3": {"Vzz_1e21_V_per_m2": 18.1, "asymmetry": 0.04, "Vzz_axis": "towards a neighbouring O", "isotope": "59Co", "quadrupole_coupling_size_MHz": 184, "highest_NQR_line_MHz": 39.4}, "Co4": {"Vzz_1e21_V_per_m2": 13.3, "asymmetry": 0.82, "Vzz_axis": "towards a neighbouring O", "isotope": "59Co", "quadrupole_coupling_size_MHz": 135, "highest_NQR_line_MHz": 26.9}, "P1": {"Vzz_1e21_V_per_m2": -1.58, "asymmetry": 0.28}, "P2": {"Vzz_1e21_V_per_m2": -0.98, "asymmetry": 0.03}, "P3": {"Vzz_1e21_V_per_m2": 1.83, "asymmetry": 0.37}, "P4": {"Vzz_1e21_V_per_m2": 1.97, "asymmetry": 0.0}, "P5": {"Vzz_1e21_V_per_m2": 1.76, "asymmetry": 0.22}, "P6": {"Vzz_1e21_V_per_m2": 1.11, "asymmetry": 0.88}, "P7": {"Vzz_1e21_V_per_m2": -1.32, "asymmetry": 0.03}, "P8": {"Vzz_1e21_V_per_m2": 1.9, "asymmetry": 0.07}, "O1": {"Vzz_1e21_V_per_m2": -7.74, "asymmetry": 0.92, "isotope": "17O", "quadrupole_coupling_size_MHz": 4.79, "highest_NQR_line_MHz": 1.28}, "O2": {"Vzz_1e21_V_per_m2": -8.24, "asymmetry": 0.97, "isotope": "17O", "quadrupole_coupling_size_MHz": 5.1, "highest_NQR_line_MHz": 1.36}, "O3": {"Vzz_1e21_V_per_m2": 7.83, "asymmetry": 0.75, "isotope": "17O", "quadrupole_coupling_size_MHz": 4.85, "highest_NQR_line_MHz": 1.34}, "O4": {"Vzz_1e21_V_per_m2": 9.67, "asymmetry": 0.23, "isotope": "17O", "quadrupole_coupling_size_MHz": 5.99, "highest_NQR_line_MHz": 1.78}, "O5": {"Vzz_1e21_V_per_m2": 9.5, "asymmetry": 0.73, "isotope": "17O", "quadrupole_coupling_size_MHz": 5.88, "highest_NQR_line_MHz": 1.63}, "O6": {"Vzz_1e21_V_per_m2": -8.6, "asymmetry": 0.55, "isotope": "17O", "quadrupole_coupling_size_MHz": 5.32, "highest_NQR_line_MHz": 1.52}, "O7": {"Vzz_1e21_V_per_m2": 7.59, "asymmetry": 0.68, "isotope": "17O", "quadrupole_coupling_size_MHz": 4.7, "highest_NQR_line_MHz": 1.31}, "O8": {"Vzz_1e21_V_per_m2": 16.9, "asymmetry": 0.05, "isotope": "17O", "quadrupole_coupling_size_MHz": 10.5, "highest_NQR_line_MHz": 3.14}, "O9": {"Vzz_1e21_V_per_m2": 11.4, "asymmetry": 0.18, "isotope": "17O", "quadrupole_coupling_size_MHz": 7.03, "highest_NQR_line_MHz": 2.1}, "O10": {"Vzz_1e21_V_per_m2": -10.2, "asymmetry": 0.48, "isotope": "17O", "quadrupole_coupling_size_MHz": 6.3, "highest_NQR_line_MHz": 1.81}, "O11": {"Vzz_1e21_V_per_m2": 13.5, "asymmetry": 0.6, "isotope": "17O", "quadrupole_coupling_size_MHz": 8.33, "highest_NQR_line_MHz": 2.35}, "O12": {"Vzz_1e21_V_per_m2": 7.21, "asymmetry": 0.9, "isotope": "17O", "quadrupole_coupling_size_MHz": 4.46, "highest_NQR_line_MHz": 1.2}, "O13": {"Vzz_1e21_V_per_m2": -8.33, "asymmetry": 0.62, "isotope": "17O", "quadrupole_coupling_size_MHz": 5.16, "highest_NQR_line_MHz": 1.45}, "O14": {"Vzz_1e21_V_per_m2": 9.88, "asymmetry": 0.65, "isotope": "17O", "quadrupole_coupling_size_MHz": 6.12, "highest_NQR_line_MHz": 1.71}, "O15": {"Vzz_1e21_V_per_m2": 10.1, "asymmetry": 0.09, "isotope": "17O", "quadrupole_coupling_size_MHz": 6.27, "highest_NQR_line_MHz": 1.88}, "O16": {"Vzz_1e21_V_per_m2": 7.8, "asymmetry": 0.79, "isotope": "17O", "quadrupole_coupling_size_MHz": 4.83, "highest_NQR_line_MHz": 1.32}, "O17": {"Vzz_1e21_V_per_m2": -8.23, "asymmetry": 0.99, "isotope": "17O", "quadrupole_coupling_size_MHz": 5.1, "highest_NQR_line_MHz": 1.35}, "O18": {"Vzz_1e21_V_per_m2": -8.24, "asymmetry": 0.83, "isotope": "17O", "quadrupole_coupling_size_MHz": 5.1, "highest_NQR_line_MHz": 1.39}, "O19": {"Vzz_1e21_V_per_m2": -9.94, "asymmetry": 0.5, "isotope": "17O", "quadrupole_coupling_size_MHz": 6.15, "highest_NQR_line_MHz": 1.77}, "O20": {"Vzz_1e21_V_per_m2": 11.4, "asymmetry": 0.2, "isotope": "17O", "quadrupole_coupling_size_MHz": 7.08, "highest_NQR_line_MHz": 2.11}, "O21": {"Vzz_1e21_V_per_m2": 9.3, "asymmetry": 0.61, "isotope": "17O", "quadrupole_coupling_size_MHz": 5.76, "highest_NQR_line_MHz": 1.63}, "O22": {"Vzz_1e21_V_per_m2": 8.83, "asymmetry": 0.54, "isotope": "17O", "quadrupole_coupling_size_MHz": 5.47, "highest_NQR_line_MHz": 1.56}, "O23": {"Vzz_1e21_V_per_m2": 8.79, "asymmetry": 0.43, "isotope": "17O", "quadrupole_coupling_size_MHz": 5.44, "highest_NQR_line_MHz": 1.58}, "O24": {"Vzz_1e21_V_per_m2": 8.69, "asymmetry": 0.39, "isotope": "17O", "quadrupole_coupling_size_MHz": 5.38, "highest_NQR_line_MHz": 1.57}, "O25": {"Vzz_1e21_V_per_m2": 9.31, "asymmetry": 0.47, "isotope": "17O", "quadrupole_coupling_size_MHz": 5.76, "highest_NQR_line_MHz": 1.66}, "O26": {"Vzz_1e21_V_per_m2": 9.27, "asymmetry": 0.6, "isotope": "17O", "quadrupole_coupling_size_MHz": 5.74, "highest_NQR_line_MHz": 1.62}, "O27": {"Vzz_1e21_V_per_m2": 8.83, "asymmetry": 0.31, "isotope": "17O", "quadrupole_coupling_size_MHz": 5.47, "highest_NQR_line_MHz": 1.61}, "O28": {"Vzz_1e21_V_per_m2": 8.75, "asymmetry": 0.34, "isotope": "17O", "quadrupole_coupling_size_MHz": 5.41, "highest_NQR_line_MHz": 1.59}}}, "ground_state": {"method": "r²SCAN+U", "program": "our DFT code", "energy_above_hull_meV_per_atom": 73, "magnetic_order": "ferrimagnetic", "kind_of_order_is_decided_in_this_method": false}, "notes_on_the_results": {"notes": ["By Löwdin's projections, Co1's d orbitals hold 6.81 electrons, and dxy + dx²−y² − (dxz + dyz)/2 − dz² is +0.74, with z along the axis of Vzz; Co2's d orbitals hold 6.94 electrons, and dxy + dx²−y² − (dxz + dyz)/2 − dz² is +0.71, with z along the axis of Vzz; Co3's d orbitals hold 6.93 electrons, and dxy + dx²−y² − (dxz + dyz)/2 − dz² is +0.70, with z along the axis of Vzz. These counts move charge from anions to cations, so they compare only between sites with like neighbours, and to about 0.03 electron. A positive imbalance makes Vzz more positive, but uneven p orbitals, which aren't counted, often outweigh it.", "The gradient at Ni1 and Ni2 is less sure than the known error says. In our repeats of gradients over 0.3 × 10²¹ V/m² that passed our other checks, our DFT code's and VASP's sizes differed by over a quarter at 17 of 48 sites of Ni and 12 of 44 of Ir, against 4% of all others.", "Where the asymmetry is near 1, Vzz's sign and axis say little.", "The remaining notes are on the crystal's structure and ground state.", "Started from a learned potential's guess instead, DFT relaxes the crystal into another form, with space group Pnma and 11.66 Å³ per atom, which is 9 meV per atom lower, and which the energy above the hull doesn't count.", "The magnetic order is undecided, since the lowest states are too close to rank with confidence.", "The electrons with a U may settle in several states, and this is the lowest that a search found in this cell."]}, "run_times": {"this_property": ["Our DFT code, r²SCAN+U single point with electric field gradients (56 atoms, 64 k-points, spin-polarised): 9.4 min on 16 vCPUs (Intel Xeon).", "Our DFT code, r²SCAN+U single point (56 atoms, 64 k-points, spin-polarised): 9.7 min on 16 vCPUs (Intel Xeon).", "Together these used 5.1 vCPU-hours."]}}